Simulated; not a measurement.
{"title": "Diffusion of Cu through ZrC, by C vacancies", "series": ["Cu in conducting carbides, on a non-metal's site", "Guests in ZrC, on the C site"], "method": "Plane-wave PAW DFT in our DFT code, in a neutral periodic cell of the ideal crystal, of fixed size, at 0 K, with no zero-point energy or spin–orbit coupling. The learned potential PET-OMat-S 1.0 proposed starting structures, and gives none of the values. r²SCAN relaxed them with quicker settings: a 2×2×2 k-mesh, a smearing of 0.2 eV, coarser grids, larger cores for a host's late metals, and plane waves that fade out around 390 eV. r²SCAN's energies are single points at those structures, on a 5×5×5 mesh (interpolated from a coarser one) with that cutoff at 450 eV and a search for lower electronic and magnetic states, and are extrapolated from a smearing of 0.1 eV to none. PBEsol, RPBE and optB86b-vdW gave single points on the coarse mesh, with spin only where r²SCAN has moments and with those structures stretched to each one's own lattice, and take r²SCAN's correction for the mesh. HSE06 did likewise at r²SCAN's lattice, for r²SCAN's lowest form and highest saddle alone, though a hybrid on so coarse a mesh is unreliable in a conductor.", "search": "The potential found 12 forms and tried 47 paths between them. r²SCAN then made 13 relaxations, screened the saddles that could matter by single points, and made 3 climbing-image elastic bands, from bent starts. No saddle's vibrations were calculated. The search allows one vacancy, within 6.0 Å of the guest, and at most one host atom on a wrong site, so it leaves out clusters of vacancies. This is diffusion through the perfect lattice, while in a real film grain boundaries are often much faster.", "definitions": "The migration barrier is the highest saddle of the lowest path found on which the guest can travel without end, over the defect's lowest form. The pair has to travel as a whole, so the vacancy must also get round the guest, or leave it and come back. A binding energy is positive where the two attract. The activation energies are the highest saddle over the lone guest on its site, with and without the cost of making the vacancy, and hold at low temperature while few guests are paired. But where a vacancy costs less than the binding energy, most guests on these sites are paired in equilibrium, so the one with equilibrium vacancies counts from the pair, and equals the migration barrier. Clusters aren't allowed for. A guest that prefers another sort of site has to pay that difference too. A removed host atom goes to a reservoir at either of two limits. Each is where the host meets that pure element (hexagonal close-packed Zr; diamond) or, if that comes first, where the other element's vacancies cost nothing. Each method has its own limits, which are named as in r²SCAN. These are outer bounds, which ignore antisites, the host's other compounds and any that the guest would form. A relaxation volume is by how much the defect would swell a free crystal, and directions are on the conventional cell's three axes.", "known_errors": "Against measurements, the main method's activation energies with equilibrium vacancies, taken at a pure element's chemical potential or midway between the two and not at these records' narrower limits, were 51% off on average (2.25 eV, and at worst 101% too high, for Mo in MoSi₂) for 10 cases in TiC, ZrC, NbC, NiAl, MoSi₂, TiSi₂, CoSi₂ and TiN, and 9 were too high. That misses our mark for the values. The other functionals erred alike. The cell's size and the search's limits explain a part. The rest, which wasn't tested, is probably that real samples are off stoichiometry, and diffuse by clusters of defects or along boundaries. So diffusion in a real film may be many decades faster. The barrier wasn't checked apart from the other terms. In tests, a final mesh 1.6 times as dense moved 9 barriers by 0.01 eV on average (0.4% of their size, and 0.03 eV at most), and 21 vacancies' formation energies by 0.03 eV on average (1.4% of their size, and 0.13 eV at most). Cells of twice the size moved 14 barriers by 0.09 eV on average (3.0% of their size, and 0.39 eV at most), and 12 vacancies' formation energies by 0.07 eV on average (2.3% of their size, and 0.29 eV at most). VASP in our DFT code's place moved 7 barriers by 0.01 eV on average (0.3% of their size, and 0.02 eV at most), and 4 vacancies' formation energies by 0.01 eV on average (0.3% of their size, and 0.02 eV at most). The search can miss a lower path or form. Of 53 routes that a test searched again, twice as hard and with other potentials, 4 ended with a saddle or a resting form over 0.1 eV lower, and 2 with one that much higher, by up to 23% of the barrier. Binding energies are less sure in proportion. The denser mesh moved 7 of them by 0.03 eV on average (9% of their size, and 0.06 eV at most), and the larger cells moved 10 by 0.04 eV (10%, and 0.14 eV at most).", "host": {"name": "ZrC", "structure": "rock salt", "space_group": "Fm-3m (225)", "r²SCAN lattice constants, Å": [4.712, 4.712, 4.712], "r²SCAN bulk modulus, GPa": 230, "supercell": "128 sites, at least 13.33 Å from their images", "formation energy, eV per atom": {"r²SCAN": -1.06, "PBEsol": -0.93, "RPBE": -0.92, "optB86b-vdW": -0.99}, "r²SCAN mean Bader charges, e": {"Zr": 2.0, "C": -2.0}, "r²SCAN chemical potentials, in eV from the pure elements'": {"Zr-rich (where C vacancies cost nothing)": {"Zr": -0.98, "C": -1.14}, "C-rich": {"Zr": -2.13, "C": 0.0}}}, "values": {"migration barrier, eV": {"r²SCAN": 3.04, "PBEsol": 2.93, "RPBE": 2.81, "optB86b-vdW": 3.05, "HSE06": 3.01}, "vacancy's formation energy, eV": {"against pure C": {"r²SCAN": 1.14, "PBEsol": 0.97, "RPBE": 0.88, "optB86b-vdW": 1.19}, "Zr-rich (where C vacancies cost nothing)": {"r²SCAN": 0.0, "PBEsol": 0.0, "RPBE": 0.0, "optB86b-vdW": 0.0}, "C-rich": {"r²SCAN": 1.14, "PBEsol": 0.97, "RPBE": 0.88, "optB86b-vdW": 1.19}}, "activation energy with equilibrium vacancies, eV": {"Zr-rich (where C vacancies cost nothing)": {"r²SCAN": 3.04, "PBEsol": 2.93, "RPBE": 2.81, "optB86b-vdW": 3.05}, "C-rich": {"r²SCAN": 4.06, "PBEsol": 3.78, "RPBE": 3.57, "optB86b-vdW": 4.13}}, "binding energy of the lowest pair, eV": {"r²SCAN": 0.12, "PBEsol": 0.11, "RPBE": 0.12, "optB86b-vdW": 0.11}, "activation energy at a fixed concentration of vacancies, eV": {"r²SCAN": 2.92, "PBEsol": 2.82, "RPBE": 2.69, "optB86b-vdW": 2.94}, "r²SCAN binding energy of a pair 5.77 Å apart, eV": 0.12, "the path's highest hop that moves the guest": {"in which": "the guest moves 3.18 Å", "its top over the lowest pair, eV": {"r²SCAN": 1.37, "PBEsol": 1.51, "RPBE": 1.44, "optB86b-vdW": 1.63}}, "directions": "That barrier is for travel in all three dimensions.", "agreement": "r²SCAN, PBEsol, RPBE and optB86b-vdW put the migration barrier from 2.81 to 3.05 eV, a spread of 8% of r²SCAN's value."}, "rates": {"about": "Each is log₁₀ of a rate in s⁻¹, as ν exp(−E/kT) with that functional's energy. ν is 16 THz, the frequency in a sine-shaped well of the limiting hop's r²SCAN height, length and mass. That leaves out the entropy and the number of equivalent hops, which can add two or more decades, and an error of 0.1 eV is 0.75 decades at 400 °C.", "one pair's passages over the highest saddle": {"100 °C": {"r²SCAN": -27.9, "PBEsol": -26.3, "RPBE": -24.7, "optB86b-vdW": -28.0}, "400 °C": {"r²SCAN": -9.6, "PBEsol": -8.7, "RPBE": -7.8, "optB86b-vdW": -9.6}, "800 °C": {"r²SCAN": -1.1, "PBEsol": -0.5, "RPBE": 0.0, "optB86b-vdW": -1.1}}}, "the lowest form, in r²SCAN": {"form": "The guest is on a site of C, 0.02 Å from its centre. Empty site: C (5.8 Å from the guest).", "guest's nearest atoms' distances, Å": {"Zr": [2.53, 2.54, 2.54, 2.54, 2.54, 2.55]}, "guest's moment, μB": 0.0, "relaxation volume, Å³": 11.3, "atoms around the guest (x y z from it, Å)": "Zr 0.00 0.01 2.53; Zr 2.54 -0.02 -0.03; Zr -0.02 2.54 -0.03; Zr -0.01 -2.54 -0.02; Zr -2.54 -0.01 -0.02; Zr 0.00 0.00 -2.55; C 2.35 2.35 0.02; C 0.00 -2.36 2.34; C -2.36 0.00 2.34; C 2.35 0.01 2.35; C 0.01 2.35 2.35; C -2.36 -2.36 -0.01; C 2.36 -2.36 -0.01; C -2.36 2.36 -0.01; C 0.00 -2.36 -2.37; C -2.36 0.00 -2.37; C 2.35 0.00 -2.37; C -0.01 2.36 -2.37"}, "the highest saddle, in r²SCAN": {"on a hop in which": "an atom of C moves 2.11 Å", "that atom's nearest atoms' distances, Å": {"Cu": [2.07], "Zr": [2.16, 2.17, 2.18], "C": [2.22]}, "guest's nearest atoms' distances, Å": {"C": [2.07], "Zr": [2.47, 2.5, 2.5, 2.56, 2.62, 2.62]}, "guest's Bader charge, e": -0.81, "guest's Bader volume, Å³": 15.6, "guest's moment, μB": 0.0, "relaxation volume, Å³": 16.7, "atoms around the guest (x y z from it, Å)": "C 1.38 0.78 1.33; Zr -0.27 -0.11 2.45; Zr -0.13 2.49 -0.20; Zr 2.48 -0.10 -0.32; Zr -0.14 -2.56 -0.14; Zr -2.62 -0.03 -0.12; Zr -0.13 -0.05 -2.62; C 2.20 2.29 -0.08; C -0.12 -2.36 2.25; C 2.23 -2.38 -0.12; C -2.49 -0.02 2.24; C -0.13 2.33 -2.44; C 2.24 -0.04 -2.53; C -2.46 2.32 -0.10; C -2.48 -2.40 -0.12; C -0.13 -2.40 -2.49"}, "path": {"about": "Energies here are r²SCAN's with the quicker settings, over form A, which is the lowest with the final ones. These hops can be repeated without end, and each round advances the guest by 1.67 Å along [1 0 1] on average.", "forms": {"A": {"energy, eV": 0.0, "form": "The guest is on a site of C, 0.02 Å from its centre. Empty site: C (5.8 Å from the guest)."}, "B": {"energy, eV": 0.11, "form": "The guest is on a site of C, 0.08 Å from its centre. Empty site: C (3.3 Å from the guest)."}, "C": {"energy, eV": 2.17, "form": "The guest is on a site of C, 0.12 Å from its centre. Empty or shared sites: C (3.2 Å from the guest), C (3.2 Å from the guest). An atom of C (2.0 Å from the guest) lies off the sites, 1.49 Å from an atom of C."}}, "hops": [{"from": "B", "to": "C", "in which": "an atom of C moves 2.11 Å", "top, eV": 3.02}, {"from": "C", "to": "B", "in which": "an atom of C moves 2.11 Å", "top, eV": 3.02}, {"from": "B", "to": "B", "in which": "the guest moves 3.18 Å", "top, eV": 1.4}]}, "run_times": ["r²SCAN relaxation of the perfect supercell, in our DFT code (128 atoms): 56 s on 16 vCPUs (AMD EPYC).", "r²SCAN single points at the full cutoff, on the fine mesh with a search for lower electronic states, and on the coarse mesh, in our DFT code, 6 runs (127 to 128 atoms): 455 to 899 s each on 16 vCPUs (AMD EPYC).", "single points in PBEsol, RPBE, optB86b-vdW, in our DFT code, 4 runs (127 to 128 atoms): 121 to 440 s each on 8 vCPUs (AMD EPYC).", "relaxations of a reference crystal or molecule in each functional, in our DFT code, 8 runs (1 to 8 atoms): 5 to 15 s each on 8 vCPUs (AMD EPYC).", "a search for forms and paths with the learned potential PET-OMat-S 1.0, which only proposes structures (127 atoms): 1,134 s on 8 vCPUs (AMD EPYC).", "a stretch of the search for the lowest path, which is many r²SCAN relaxations and elastic bands, in our DFT code (127 atoms): 2,051 s on 16 vCPUs (AMD EPYC).", "single points in HSE06, in our DFT code (127 atoms): 47 s on one H200.", "a search for single sites' forms with the learned potential PET-OMat-S 1.0, which only proposes structures, 2 runs (127 to 128 atoms): 86 to 507 s each on 4 vCPUs (AMD EPYC).", "r²SCAN relaxations of one site, in our DFT code, 2 runs (127 to 128 atoms): 49 to 94 s each on 8 vCPUs (AMD EPYC)."]}